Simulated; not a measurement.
{"formula": "Pr4SmN5", "space_group": "I4", "property": "band gap", "method": {"name": "HSE06, without phonons or spin–orbit coupling", "program": "our DFT code", "known_error": "In our tests on six semiconductors with 4f electrons in the core, HSE06's gap was narrower than the measured one, mostly an edge of absorption, by 0.35 eV on average and by up to 0.6."}, "notes": ["Real 4f levels can lie within the gap, and absorb light below it.", "Coordinates of k are in the reciprocal axes of the conventional cell.", "The remaining notes are on the crystal's structure and ground state.", "Pr and Sm are calculated as trivalent, with their 4f electrons held in the core, so those moments and levels are left out. Their PAW files are pslibrary's, regenerated with an added f projector that was set by agreement with VASP.", "Sm's empty 4f level may really lie below the conduction band, and narrow the gap."], "structure": {"cell": {"a": 8.171, "c": 5.227}, "sites": [["Pr", "8c", 0.1006, 0.2992, 0], ["Sm", "2a", 0, 0, 0.4965], ["N", "2a", 0, 0, 0.0303], ["N", "8c", 0.0983, 0.2955, 0.5193]], "relaxed_in": "r²SCAN", "starting_structure": "a calculated one from the Alexandria database"}, "values": {"band_gap_eV": 0.68, "gap_type": "indirect, but nearly direct", "valence_top_at": "Γ", "conduction_bottom_at": "zone-boundary point k = (1, 0, 0)", "least_direct_gap_eV": 0.7, "least_direct_gap_at": "zone-boundary point k = (1, 0, 0)"}, "ground_state": {"method": "r²SCAN", "program": "our DFT code", "energy_above_hull_meV_per_atom": 5, "band_gap_eV": 0.21, "magnetic_order_without_4f_moments": "none"}, "run_times": {"this_property": ["Our DFT code, HSE06 single point with band energies, 2 runs (10 atoms, 5×5×5 k-mesh): 2.0 min (bands at 3 k-points) and 7.0 min (bands at 6 k-points) on 16 vCPUs (Intel Xeon)."]}}